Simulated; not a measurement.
{"formula": "La2MgPtO6", "space_group": "P2_1/c", "property": "point defect", "of": {"defect": "Pt vacancy"}, "method": {"name": "r²SCAN supercell at one k-point, searched from several starting structures in PBEsol, corrected for its size, and set against HSE06's band edges", "program": "VASP 6.6.1, with our DFT code for the band edges and the permittivity, and pydefect 0.10.1 for the correction", "known_error": "This sort of defect wasn't checked systematically, but donors' levels deeper than 0.1 eV were 0.4 eV from measured ones on average, and anion vacancies' 0.6 eV, and localised holes were up to 0.8 eV too deep; formation energies were 0.5 eV off for Schottky and Frenkel pairs, nearly all in halides, and a like calculation of neutral oxygen vacancies was 0.8 eV off."}, "notes": ["Charges from +2 to −4 were calculated, in a supercell of 80 atoms whose images lie 11.2 Å apart. There, at one mean-value k-point, away from Γ, VASP relaxed 40 defect structures with PBEsol, and then, with r²SCAN, the best at each charge that the defect held. A relaxation stops, often at its first step in the second functional, once it is predicted to gain under 4 meV more in the first or 8 meV in the second, and that gain is counted. One that runs out of steps may have up to 50 meV left. The size correction (after Kumagai and Oba) uses a static permittivity of 18.6 to 19.2 by axis.", "At a charge of −2 or above, the vacancy's holes can bond the anions around it in many ways. So further starting structures brought those anions together, or moved one towards the empty site. The most promising new structures, if any, were also relaxed in r²SCAN, and count where it finds them clearly lower. A still lower one isn't ruled out.", "The remaining notes are on the crystal's structure and ground state.", "In our tests on compounds of Rh, Ir, Pd, Pt or Au with oxygen or a halogen, the gap in r²SCAN was typically 30 to 50% narrower than HSE06's, which may itself be too wide."], "caution": "Some of these results are doubtful; see the notes after them.", "structure": {"cell": {"a": 5.589, "b": 5.642, "c": 9.692, "beta": 125.23}, "sites": [["La", "4e", 0.2589, 0.0414, 0.7498], ["Mg", "2a", 0, 0, 0], ["Pt", "2d", 0.5, 0, 0.5], ["O", "4e", 0.1695, 0.0187, 0.2519], ["O", "4e", 0.2567, 0.7087, 0.0443], ["O", "4e", 0.3372, 0.2129, 0.0446]], "relaxed_in": "r²SCAN", "starting_structure": "a calculated one from the Open Quantum Materials Database"}, "values": {"host_band_gap_eV": 3.9, "stable_charges": [0, -3, -4], "further_charges_may_be_stable": true, "transition_levels": [{"charges": "0/-3", "above_valence_band_eV": 0.67, "below_conduction_band_eV": 3.23}, {"charges": "-3/-4", "above_valence_band_eV": 1.09, "below_conduction_band_eV": 2.81, "kind": "hole localised at the defect"}], "formation_energy_with_fermi_level_at_valence_band_top_eV": {"0": 6.16, "-2": 7.79, "-3": 8.18, "-4": 9.27}, "formation_energy_with_fermi_level_in_mid_gap_eV": 1.47, "growth_for_these_energies": {"favours_the_defect": "most", "chemical_potentials_from_elements_at_0_K_eV": {"Pt": -0.97}, "in_equilibrium_with": ["O₂ gas at 1000 K and 1 bar", "solid MgO from the Materials Project", "solid La₂O₃ from the Materials Project"]}, "opposite_growth": {"chemical_potentials_from_elements_at_0_K_eV": {"Pt": 0.0}, "in_equilibrium_with": ["elemental Pt"], "adds_to_formation_energy_eV": 0.97}, "unpaired_electrons": {"0": 0, "-3": 1, "-4": 0}}, "ground_state": {"method": "r²SCAN", "program": "our DFT code", "energy_above_hull_meV_per_atom": 0, "magnetic_order": "none"}, "notes_on_the_results": {"notes": ["Aligned by the mean electrostatic potential, HSE06's valence-band top lies 0.86 eV below r²SCAN's, and its conduction-band bottom 0.48 eV above r²SCAN's, whose gap is 2.56 eV with the supercell's settings. These values leave out spin–orbit coupling, which narrows the ground state's gap by 0.09 eV. Unless it is said below, a deep level stays put while those edges move, so its depth changes by that edge's shift.", "The level (0/−3) is where those two charges cross, but the charge −1 may be stable between them, since its hole might trap itself in so polar a crystal, and no distortion that would trap it was calculated. The charge of 0 may not be stable at all, since the state at a charge of −1 may lie lower. At the level (−3/−4) the hole is localised on a single Pt (one with 6 O neighbours). Its energy is taken from the orbital that it empties, in the distorted cell with that orbital filled, since r²SCAN would spread it out, and moves with the valence-band top from r²SCAN to HSE06. In our tests holes that spread this far over their neighbours came out 0.2 to 0.3 eV too deep in a cell of the usual size.", "At a charge of −4, its 6 nearest O (at first 2.02 Å away) move about 0.15 Å outwards. At a charge of 0, one O atom nearby moves 1.7 Å towards the site, and then has 2 O at 1.49 Å. At a charge of −3 the defect has the localised hole. 50% of its orbital is on one Pt, with 36% in all on four O nearby. The Pt's 6 bonds to O, of 2.04 Å, shorten by between 0.01 and 0.07 Å.", "At a charge of −2 it or the atoms near it can rearrange, but the best such structure that was found misses being stable by 0.29 eV where it comes nearest: its 6 nearest O (at first 2.02 Å away) move by up to 0.2 Å outwards and 0.4 Å inwards, and two O have formed a bond of 1.52 Å.", "The following capture's numbers are only for information, and aren't settled, since the carrier is loosely trapped, and in GaN such a one's emission came out 0.8 eV too low. At a charge of −3 the defect can capture an electron from the conduction-band bottom, which frees 2.81 eV. The atoms then move, by 2.1 amu^½ Å in mass-weighted distance, and give 0.66 eV to phonons, so the emission peaks at 2.15 eV. Of that relaxation, 0.28 eV is the correction for the cell's size, mostly for the ions' polarisation beyond it. The motion and its forces are only those within the cell. By the forces that set off that motion, the phonons' mean energy is 66 meV, and so the Huang–Rhys factor is 10. That makes the band 0.49 eV wide at half its height in the cold, and 0.53 eV at 300 K. The two states' parabolas cross 1.7 eV up, which is the classical barrier to capture without light. Any error in HSE06's gap passes into these energies.", "These further numbers aren't settled. By r²SCAN's own states, at 0, −2 and −4, without the trapped one, (0/−4) lies 0.78 eV above the valence-band top. With a calculated band mass of 2.4 free-electron masses, a hydrogen-like model would bind the hole at a charge of −1 by roughly 0.36 eV, though it doesn't hold for so tight an orbit.", "With the Fermi level at the conduction-band bottom, Mg on Pt's site and a distant vacancy of Mg together cost 2.0 eV less, so there this vacancy may turn into such a pair. By this method a hole also traps itself in the perfect crystal, by 0.34 eV, so no more than the rest of its depth binds it to the defect.", "O₂ is taken as no richer than at 1000 K and 1 bar, and all else is at 0 K. With the Fermi level less than 1.58 eV below the conduction-band bottom its energy is below zero, so it would form until it had pushed the Fermi level back.", "The size correction reaches 2.5 eV, so the energy at a charge of −4 is less sure. Only the nearest neighbours are listed, so longer bonds may be left out. In such a compound of Pt, HSE06's gap may be too wide as well as too narrow, and the levels' depths err with it. The edges' error also passes into the formation energies of charged states, and of those with a shallow or localised carrier."]}, "run_times": {"this_property": ["Our DFT code, r²SCAN single point (20 atoms, 36 k-points): 13 s on 4 vCPUs (AMD EPYC).", "Our DFT code, HSE06 single point with band energies (20 atoms, 32 k-points, bands at 1 k-point): 1.9 min on 16 vCPUs (AMD EPYC).", "Our DFT code, r²SCAN single point with band energies (20 atoms, 72 k-points, bands at 4 k-points): 22 s on 4 vCPUs (AMD EPYC).", "Our DFT code, r²SCAN DFPT Γ-point phonons, permittivity and Born charges with their ground state (20 atoms, 75 k-points, further k-points of its own for the field's response): 63 s on 16 vCPUs (AMD EPYC).", "pydefect, finite-size charge corrections, 36 runs: 2 to 5 s each on 4 vCPUs, summing to 85 s.", "Its runs, timed or not, include those on the perfect crystal, and any on an element, but not those behind its hull of competing phases."]}}